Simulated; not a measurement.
{"formula": "C3H11MnNO8P2", "space_group": "P-1", "property": "Bader charges", "method": {"name": "r²SCAN+U+rVV10 (U = 1.7 eV on Mn), with Bader's analysis of the density", "program": "our DFT code", "known_error": "In our tests on over 100 crystals, our DFT code's and VASP's mean charges of an element differed by 0.01 e in the median, and by about 0.3 e at most, in perchlorates, where our DFT code's match a calculation with all the electrons."}, "notes": ["Sites are numbered by element in the order of the structure's list, and are given only where an element's atoms differ by 0.05 e or more.", "A Bader charge is not an oxidation state: in a salt it's usually smaller, and in an alloy it also counts how the atoms share the space.", "Our own script averages the atoms' charges, and gives any maximum of the density on a bond between two like atoms of a non-metal or metalloid to those atoms.", "The remaining notes are on the crystal's structure and ground state.", "In our tests on oxides of divalent Mn or Ni, the gap in r²SCAN with a U was mostly too narrow, by up to 1.8 eV.", "r²SCAN+U+rVV10 can choose the wrong magnetic order, or give one to a crystal that really has none."], "structure": {"cell": {"a": 5.546, "b": 8.867, "c": 9.581, "alpha": 92.91, "beta": 104, "gamma": 98.36}, "sites": [["N", "2i", 0.1817, 0.1978, 0.225], ["H", "2i", 0.0926, 0.9863, 0.8835], ["H", "2i", 0.0933, 0.0778, 0.662], ["H", "2i", 0.1018, 0.2435, 0.3016], ["H", "2i", 0.1982, 0.0318, 0.4191], ["H", "2i", 0.1498, 0.2578, 0.1356], ["H", "2i", 0.2288, 0.7063, 0.0209], ["H", "2i", 0.2238, 0.9904, 0.1309], ["H", "2i", 0.3727, 0.2133, 0.2711], ["H", "2i", 0.387, 0.5876, 0.8992], ["H", "2i", 0.4195, 0.3446, 0.9565], ["H", "2i", 0.4523, 0.0562, 0.6482], ["Mn", "2i", 0.3847, 0.4023, 0.6194], ["C", "2i", 0.0979, 0.9506, 0.3265], ["C", "2i", 0.0956, 0.0307, 0.1886], ["C", "2i", 0.2186, 0.8065, 0.3426], ["P", "2i", 0.0734, 0.6465, 0.2033], ["P", "2i", 0.2247, 0.7475, 0.5261], ["O", "2i", 0.0462, 0.3081, 0.4697], ["O", "2i", 0.069, 0.7161, 0.0539], ["O", "2i", 0.2016, 0.404, 0.7967], ["O", "2i", 0.2479, 0.5299, 0.2265], ["O", "2i", 0.3506, 0.882, 0.6362], ["O", "2i", 0.391, 0.6215, 0.5428], ["O", "2i", 0.4548, 0.6825, 0.9618], ["O", "2i", 0.4765, 0.8313, 0.3314]], "relaxed_in": "r²SCAN+U+rVV10 (U = 1.7 eV on Mn)", "starting_structure": "a measured one from the Crystallography Open Database"}, "values": {"mean_charges_e": {"N": -1.14, "H": 0.39, "Mn": 1.61, "C": -0.12, "P": 3.63, "O": -1.46}, "charges_of_unlike_sites_e": {"H1": 0.05, "H2": 0.06, "H3": 0.52, "H4": 0.05, "H5": 0.5, "H6": 0.66, "H7": 0.06, "H8": 0.5, "H9": 0.62, "H10": 0.63, "H11": 0.66, "C1": 0.01, "C2": 0.32, "C3": -0.69, "O1": -1.55, "O2": -1.47, "O3": -1.55, "O4": -1.54, "O5": -1.54, "O6": -1.56, "O7": -1.23, "O8": -1.21}, "mean_basin_volumes_Å3": {"N": 12.2, "H": 3.3, "Mn": 10.3, "C": 8.0, "P": 3.5, "O": 16.3}}, "ground_state": {"method": "r²SCAN+U+rVV10", "program": "our DFT code", "energy_above_hull_meV_per_atom": 112, "magnetic_order": "antiferromagnetic"}, "notes_on_the_results": {"notes": ["The basins leave out 2% of the cell, where the density is under 0.001 electrons per bohr³."]}, "run_times": {"this_property": ["Our DFT code, r²SCAN+U+rVV10 single point with Bader charges (104 atoms, 54 k-points, spin-polarised): 6.1 min on 16 vCPUs (Intel Xeon)."]}}